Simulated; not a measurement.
{"material": "amorphous Al₀.₉Mg₀.₁O₁.₄₅ on InP", "family": "amorphous insulators on silicon, germanium and other cubic channels", "design": {"channel": "InP", "host": "Al", "guest": "Mg", "share": 0.1, "nitrogen": 0}, "what": "one cell of amorphous Al₀.₉Mg₀.₁O₁.₄₅", "formula": "Al46Mg5O74", "method": "Quenched from the melt with the learned potential PET-MAD, which also gave the vibrations, and relaxed with its cell in r²SCAN (our DFT code). The gap with vibrations is from one snapshot, so its difference from the gap at rest is noisy. A gap is at Γ. It passes over one filled level for every 20 anions, and up to as many empty ones that are spread over fewer than ten atoms. Our DFT code is version 0.2.0, and VASP is version 6.6.1, in our patched build r10. PET-MAD gives forces in two ways, as the gradient of its energy and by a quicker direct prediction, which needn't agree with it. This cell was quenched with the gradient, and the glasses in the method's own check against measurements with the direct forces. The optical permittivity is from r²SCAN in VASP.", "check_against_measurements": {"summary": "This method failed its check, against internal photoemission from one group on 12 channels and photoemission from seven groups on silicon. Between channels, a change in the insulator's conduction edge over the channel's valence edge was 0.68 eV off (root mean square), where 0.5 was allowed and predicting no change gives 0.70. A change of insulator was 0.69 eV off for electrons, against 0.64, and 0.87 for holes, against 0.92. Without silica, both were about twice as far off as predicting no change. Against internal photoemission, the conduction edges of insulators other than silica lay 0.5 eV too low on silicon, on average, and 0.5 eV too high on germanium. Barriers for holes were 0.7 eV too high on average, and Al₂O₃'s and HfO₂'s on silicon 0.9 to 2.3 eV too high. Nine of the alloy channels weren't compared, SiGe among them. The channel's gap, which the barrier for electrons subtracts, is unchecked, as are the density, the permittivity and the bonds.", "properties": {}}, "caveats": ["By our own rule, a cell is partly crystallised if its cations' strongest Bragg peak is over half a perfect crystal's. Glassy ones have 0.15 to 0.4 of it, and some lie between.", "The hybrid's gaps of these glasses can miss those of real films by about 2 eV either way. Silica's is 9.9 eV against a measured 8.9 (Afanas'ev and Stesmans, 2000)."], "quench_ps": 14.1, "partly_crystallised": false, "density_g_cm3": 3.023, "optical_permittivity_zz": 2.739, "gap_ev": {"r2scan": 4.112, "hse06": 5.176, "dielectric_dependent_pbe0": 7.07, "dielectric_dependent_pbe0_with_vibrations": 6.975}, "cations": {"Al": {"anions_around": 4.37, "median_bond_angstrom": 1.791}, "Mg": {"anions_around": 5.0, "median_bond_angstrom": 2.098}}, "largest_force_left_ev_angstrom": 0.014, "structure_from_learned_potential": {"lattice_angstrom": [[11.174, 0.0, 0.0], [0.0, 11.174, 0.0], [0.0, 0.0, 11.174]], "sites_fractional": [["Mg", 0.0978, 0.5995, 0.6546], ["O", 0.121, 0.4567, 0.5174], ["O", 0.0941, 0.5739, 0.8396], ["O", 0.5769, 0.1211, 0.3382], ["O", 0.4766, 0.0406, 0.5519], ["O", 0.3461, 0.8111, 0.5487], ["O", 0.0727, 0.2346, 0.6151], ["Al", 0.9635, 0.9832, 0.8682], ["O", 0.2769, 0.9715, 0.9918], ["Mg", 0.7199, 0.6976, 0.0418], ["O", 0.0711, 0.0581, 0.7764], ["O", 0.5288, 0.8795, 0.3809], ["O", 0.1019, 0.6759, 0.4822], ["O", 0.046, 0.3238, 0.8729], ["Al", 0.0885, 0.7992, 0.2578], ["O", 0.2616, 0.2909, 0.9551], ["Al", 0.6866, 0.9329, 0.783], ["Al", 0.902, 0.8932, 0.6215], ["Mg", 0.3722, 0.9821, 0.8358], ["Al", 0.5574, 0.7104, 0.8479], ["O", 0.9095, 0.5639, 0.4369], ["Al", 0.5978, 0.9225, 0.0707], ["Al", 0.852, 0.4886, 0.5681], ["Al", 0.7271, 0.2004, 0.7327], ["Al", 0.6705, 0.5715, 0.2852], ["Mg", 0.889, 0.2495, 0.9445], ["Al", 0.8781, 0.7152, 0.4225], ["O", 0.0419, 0.8371, 0.652], ["O", 0.6646, 0.0692, 0.094], ["Al", 0.382, 0.4869, 0.2815], ["Al", 0.038, 0.2143, 0.7639], ["Al", 0.1934, 0.5853, 0.1234], ["O", 0.5347, 0.6781, 1.0], ["O", 0.8795, 0.2008, 0.7638], ["Al", 0.4679, 0.006, 0.3098], ["Al", 0.1976, 0.997, 0.3946], ["Al", 0.6154, 0.1466, 0.9609], ["O", 0.6362, 0.8736, 0.9244], ["O", 0.2143, 0.8446, 0.3461], ["O", 0.9536, 0.0796, 0.991], ["Al", 0.3387, 0.2619, 0.8213], ["O", 0.8833, 0.6746, 0.944], ["Al", 0.463, 0.5941, 0.4779], ["O", 0.9854, 0.4116, 0.2936], ["Al", 0.3325, 0.2447, 0.3244], ["O", 0.2476, 0.3746, 0.7283], ["Al", 0.6852, 0.7074, 0.6148], ["O", 0.7332, 0.7014, 0.3535], ["O", 0.322, 0.5962, 0.4017], ["O", 0.3316, 0.1303, 0.7343], ["Al", 0.8472, 0.3616, 0.355], ["Al", 0.7338, 0.0916, 0.2419], ["O", 0.4565, 0.8112, 0.7812], ["Al", 0.1406, 0.9518, 0.6802], ["Al", 0.2247, 0.2974, 0.1096], ["O", 0.3226, 0.1826, 0.1652], ["O", 0.7366, 0.4941, 0.8957], ["O", 0.6721, 0.823, 0.1613], ["O", 0.21, 0.0167, 0.5512], ["Al", 0.1871, 0.3343, 0.5796], ["O", 0.6978, 0.2769, 0.9469], ["O", 0.3335, 0.073, 0.3568], ["Al", 0.604, 0.1269, 0.5054], ["Al", 0.3342, 0.1144, 0.5765], ["O", 0.1081, 0.6345, 0.2514], ["O", 0.9261, 0.0094, 0.5165], ["O", 0.7006, 0.5395, 0.5773], ["O", 0.655, 0.0867, 0.818], ["Al", 0.6701, 0.8397, 0.3158], ["Al", 0.6, 0.4116, 0.5959], ["O", 0.5197, 0.5597, 0.7994], ["O", 0.7503, 0.9684, 0.353], ["O", 0.0797, 0.2277, 0.1357], ["O", 0.1269, 0.4493, 0.0694], ["O", 0.9522, 0.8242, 0.3348], ["Al", 0.4422, 0.5467, 0.0048], ["O", 0.4628, 0.3469, 0.7955], ["O", 0.2532, 0.3745, 0.2601], ["Al", 0.3695, 0.0676, 0.0722], ["O", 0.8652, 0.3629, 0.0785], ["Al", 0.162, 0.871, 0.0108], ["O", 0.8857, 0.0617, 0.2187], ["O", 0.2979, 0.2501, 0.4935], ["Al", 0.6108, 0.3037, 0.344], ["O", 0.8458, 0.9357, 0.7683], ["O", 0.5205, 0.5676, 0.3289], ["O", 0.0874, 0.9146, 0.1425], ["Al", 0.2459, 0.7269, 0.4523], ["O", 0.546, 0.7099, 0.5409], ["Al", 0.3774, 0.4958, 0.7442], ["O", 0.5521, 0.4309, 0.0154], ["O", 0.0715, 0.0496, 0.3248], ["Al", 0.0038, 0.3695, 0.1442], ["O", 0.4622, 0.1095, 0.9526], ["O", 0.2853, 0.6192, 0.6816], ["Al", 0.0371, 0.6925, 0.9212], ["O", 0.4631, 0.9671, 0.1557], ["O", 0.5848, 0.2853, 0.4995], ["O", 0.1583, 0.7114, 0.0343], ["O", 0.6355, 0.8825, 0.6407], ["O", 0.7227, 0.5551, 0.141], ["O", 0.6719, 0.3471, 0.7191], ["O", 0.4577, 0.4777, 0.5839], ["O", 0.4637, 0.3407, 0.3003], ["Al", 0.1671, 0.4342, 0.8903], ["Al", 0.7214, 0.4285, 0.041], ["O", 0.8626, 0.3416, 0.5105], ["Al", 0.5967, 0.4153, 0.8528], ["Al", 0.8229, 0.5972, 0.8187], ["O", 0.3491, 0.5585, 0.1415], ["Al", 0.9211, 0.9856, 0.3589], ["O", 0.7056, 0.7022, 0.7733], ["O", 0.7565, 0.2385, 0.2979], ["O", 0.8234, 0.7703, 0.5581], ["Al", 0.3285, 0.7653, 0.7039], ["O", 0.7069, 0.4356, 0.3482], ["O", 0.7297, 0.1286, 0.5926], ["Mg", 0.9055, 0.1787, 0.5669], ["Al", 0.0213, 0.0735, 0.1448], ["Al", 0.0659, 0.5375, 0.3938], ["O", 0.3176, 0.5151, 0.9065], ["O", 0.0441, 0.8532, 0.9079], ["Al", 0.5041, 0.8685, 0.5449], ["O", 0.9117, 0.5563, 0.6942], ["O", 0.2469, 0.8811, 0.7662]]}, "structure_after_r2scan": {"lattice_angstrom": [[11.396, -0.123, 0.071], [-0.123, 10.976, -0.17], [0.071, -0.17, 11.186]], "sites_fractional": [["Mg", 0.1011, 0.5989, 0.6559], ["O", 0.1168, 0.4537, 0.5179], ["O", 0.0942, 0.5693, 0.8405], ["O", 0.5809, 0.118, 0.3394], ["O", 0.4782, 0.041, 0.5506], ["O", 0.3529, 0.808, 0.5457], ["O", 0.0688, 0.2327, 0.6136], ["Al", 0.9668, 0.9757, 0.8681], ["O", 0.2808, 0.9644, 0.9913], ["Mg", 0.717, 0.6881, 0.0407], ["O", 0.069, 0.0585, 0.7772], ["O", 0.5316, 0.8772, 0.3796], ["O", 0.1126, 0.6756, 0.4877], ["O", 0.0499, 0.3199, 0.8771], ["Al", 0.0893, 0.7993, 0.2573], ["O", 0.2644, 0.2899, 0.955], ["Al", 0.69, 0.9334, 0.7836], ["Al", 0.9028, 0.8959, 0.6214], ["Mg", 0.3738, 0.9829, 0.8349], ["Al", 0.5549, 0.7223, 0.8514], ["O", 0.9118, 0.5691, 0.4399], ["Al", 0.5925, 0.9138, 0.0711], ["Al", 0.8502, 0.4939, 0.5686], ["Al", 0.7276, 0.2042, 0.7344], ["Al", 0.6664, 0.5675, 0.2843], ["Mg", 0.892, 0.2458, 0.947], ["Al", 0.8707, 0.7171, 0.4187], ["O", 0.0377, 0.8403, 0.652], ["O", 0.6666, 0.0617, 0.0967], ["Al", 0.3832, 0.4849, 0.2781], ["Al", 0.0347, 0.2144, 0.762], ["Al", 0.196, 0.586, 0.1273], ["O", 0.5297, 0.6853, 0.0025], ["O", 0.8778, 0.2078, 0.7636], ["Al", 0.4699, 0.0029, 0.312], ["Al", 0.199, 0.9989, 0.3938], ["Al", 0.62, 0.1415, 0.9671], ["O", 0.6313, 0.8742, 0.9211], ["O", 0.2158, 0.8439, 0.3429], ["O", 0.952, 0.0742, 0.9924], ["Al", 0.3341, 0.2663, 0.8167], ["O", 0.8816, 0.6759, 0.9448], ["Al", 0.4621, 0.5929, 0.4765], ["O", 0.9837, 0.4119, 0.2938], ["Al", 0.3321, 0.2426, 0.3228], ["O", 0.2441, 0.3736, 0.7278], ["Al", 0.6833, 0.7118, 0.6158], ["O", 0.7326, 0.7004, 0.3493], ["O", 0.3251, 0.593, 0.4004], ["O", 0.3342, 0.1293, 0.7329], ["Al", 0.8439, 0.3652, 0.3526], ["Al", 0.7392, 0.0873, 0.2403], ["O", 0.4533, 0.8153, 0.7814], ["Al", 0.1416, 0.953, 0.6787], ["Al", 0.2246, 0.2931, 0.1089], ["O", 0.3154, 0.1755, 0.1646], ["O", 0.728, 0.5025, 0.8975], ["O", 0.6704, 0.8192, 0.1594], ["O", 0.2127, 0.0153, 0.5502], ["Al", 0.1837, 0.3328, 0.5782], ["O", 0.705, 0.2731, 0.9629], ["O", 0.3379, 0.0715, 0.3578], ["Al", 0.6062, 0.1271, 0.5061], ["Al", 0.3377, 0.1145, 0.5743], ["O", 0.11, 0.6327, 0.2554], ["O", 0.9232, 0.0114, 0.5172], ["O", 0.7016, 0.541, 0.5826], ["O", 0.6603, 0.0887, 0.8204], ["Al", 0.6699, 0.8383, 0.3138], ["Al", 0.5981, 0.4135, 0.5993], ["O", 0.5169, 0.5687, 0.7974], ["O", 0.7542, 0.9671, 0.3516], ["O", 0.0793, 0.2273, 0.1351], ["O", 0.1316, 0.4477, 0.0711], ["O", 0.9543, 0.8218, 0.3345], ["Al", 0.438, 0.5499, 0.0057], ["O", 0.4564, 0.3538, 0.7881], ["O", 0.2574, 0.3727, 0.2588], ["Al", 0.3732, 0.0607, 0.0743], ["O", 0.8742, 0.3747, 0.0718], ["Al", 0.1622, 0.869, 0.0112], ["O", 0.8907, 0.0636, 0.2231], ["O", 0.2959, 0.2503, 0.4935], ["Al", 0.6096, 0.3, 0.3427], ["O", 0.8467, 0.9352, 0.7703], ["O", 0.5193, 0.5666, 0.3257], ["O", 0.0869, 0.9156, 0.1424], ["Al", 0.2505, 0.727, 0.4471], ["O", 0.5503, 0.7091, 0.5374], ["Al", 0.3761, 0.4995, 0.743], ["O", 0.5446, 0.4328, 0.008], ["O", 0.074, 0.0494, 0.3302], ["Al", 0.0064, 0.3717, 0.1429], ["O", 0.4697, 0.1011, 0.9586], ["O", 0.2855, 0.6177, 0.683], ["Al", 0.0344, 0.6865, 0.9249], ["O", 0.4624, 0.9615, 0.1577], ["O", 0.5859, 0.2861, 0.4992], ["O", 0.1539, 0.7087, 0.0392], ["O", 0.6351, 0.8851, 0.6418], ["O", 0.7169, 0.5483, 0.1405], ["O", 0.6648, 0.3485, 0.7244], ["O", 0.4592, 0.4789, 0.5828], ["O", 0.465, 0.3354, 0.2987], ["Al", 0.1682, 0.434, 0.8919], ["Al", 0.725, 0.4232, 0.036], ["O", 0.8604, 0.3447, 0.5073], ["Al", 0.5861, 0.4283, 0.8502], ["Al", 0.8171, 0.603, 0.8171], ["O", 0.3485, 0.5614, 0.1429], ["Al", 0.9243, 0.9864, 0.3598], ["O", 0.7039, 0.7087, 0.7744], ["O", 0.7546, 0.241, 0.2892], ["O", 0.82, 0.773, 0.5568], ["Al", 0.3296, 0.767, 0.7007], ["O", 0.7052, 0.4375, 0.353], ["O", 0.7291, 0.1319, 0.5924], ["Mg", 0.9029, 0.1843, 0.5657], ["Al", 0.0206, 0.0723, 0.1427], ["Al", 0.0657, 0.539, 0.3982], ["O", 0.3163, 0.5195, 0.9065], ["O", 0.0486, 0.8484, 0.9072], ["Al", 0.5074, 0.8683, 0.5441], ["O", 0.9096, 0.5602, 0.697], ["O", 0.2468, 0.8838, 0.7596]]}, "run_times": ["r²SCAN and HSE06 on the channel's crystal in our DFT code (8 atoms): 28 s on 16 vCPUs (AMD EPYC).", "melt and quench of the insulator on the channel with PET-MAD, 10 runs (274 atoms): 1,284 to 1,619 s each on 16 vCPUs (AMD EPYC).", "r²SCAN relaxation of the stack in our DFT code, 10 runs (274 atoms): 150 to 341 s each on 16 vCPUs (AMD EPYC, Intel Xeon).", "melt, quench and vibrations of the glass with PET-MAD, on its energy's gradient, 6 runs (125 atoms): 2,507 to 2,859 s each on 4 vCPUs (Intel Xeon).", "r²SCAN relaxation of the glass in our DFT code, 6 runs (125 atoms): 58 to 301 s each on 16 vCPUs (AMD EPYC, Intel Xeon).", "levels of the glass in our DFT code, once with HSE06 and twice with dielectric-dependent PBE0, 6 runs (125 atoms): 125 to 426 s each on 16 vCPUs (AMD EPYC, Intel Xeon)."]}